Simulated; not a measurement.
{"formula": "TlScS2", "space_group": "P6_3/mmc", "property": "refractive index and optical absorption", "method": {"name": "r²SCAN by independent particles, moved to HSE06's gap, without excitons, local fields, phonons or spin–orbit coupling", "program": "dft", "known_error": "In our tests on 54 crystals with direct gaps over 1.2 eV, it missed the refractive index measured below the gap by 3% on average, while Abbe numbers were about a quarter too high, and absorption near the edge was often only half the measured."}, "notes": ["If p, d or f levels of Tl form a band edge, spin–orbit coupling mixes them, which can brighten a weak or forbidden transition, though not one that parity forbids.", "The onsets share the error of HSE06's gap. In our tests on 56 compounds of Tl, Pb or Bi, HSE06 without spin–orbit coupling missed the measured gap by 0.5 eV on average, and was usually too wide.", "The remaining notes are on the crystal's structure and ground state.", "With spin–orbit coupling a gap in r²SCAN is usually too narrow, so it needn't be nearer the real one than the gap without."], "caution": "The crystal's structure or ground state is in some doubt; see the notes after the results.", "structure": {"cell": {"a": 3.785, "c": 14.961}, "sites": [["Tl", "2c", "1/3", "2/3", 0.25], ["Sc", "2a", 0, 0, 0], ["S", "4f", "1/3", "2/3", 0.5945]], "relaxed_in": "r²SCAN", "starting_structure": "a calculated one from the Materials Project"}, "values": {"refractive_index_at_long_wavelengths": 2.71, "electronic_permittivity": 7.33, "refractive_index_at_589_nm": 2.92, "refractive_index_at_589_nm_by_polarisation": {"across c": 2.89, "along c": 3.0}, "birefringence_at_long_wavelengths": 0.096, "birefringence_at_589_nm": 0.112, "abbe_number": null, "onset_of_direct_absorption_at_1_per_μm_eV": 3.23, "onset_above_band_gap_eV": 1.79, "onset_of_direct_absorption_at_10_per_μm_eV": 3.49, "direct_absorption_at_589_nm_per_μm": 0, "efficiency_of_an_ideal_solar_cell_0.5_μm_thick_by_direct_absorption_percent": 1.4}, "ground_state": {"method": "r²SCAN", "program": "dft", "energy_above_hull_meV_per_atom": 0, "magnetic_order": "none"}, "notes_on_the_results": {"notes": ["Every transition is moved up by 0.70 eV, which makes the least direct gap 2.68 eV, as in HSE06. The band gap in HSE06 is 1.44 eV, and without phonons nothing is absorbed between the two.", "The transition across r²SCAN's least direct gap, at Γ, is weak: its Kane energy 2|p|²/m is 0.08 eV, as a mean over polarisations (0.11 across c and 0.00 along c). That is summed over the 4 transitions within about 0.03 eV of the lowest. The first transition at that point whose mean Kane energy is 1 eV or more lies 0.52 eV higher.", "Direct absorption that is under 1 per μm, but can still matter in a thick piece, begins at the least direct gap of 2.68 eV.", "The polarisations' onsets lie close together: their spread, from where one reaches 1 per μm to where all do, is 0.07 eV.", "Up to 10 eV, the mean ε₂, smoothed, has peaks of 15 at 4.8 eV, 12 at 5.9 eV and 4.7 at 7.8 eV.", "The mean index rises by 0.1938 from 656 to 486 nm, for an Abbe number of 9.9, which doesn't count, since the crystal absorbs at or near those wavelengths.", "Sunlight (AM1.5G) offers 31.2 mA/cm² above the band gap of 1.44 eV, of which a film 500 nm thick on a mirror, with no reflection at its front, absorbs 1.4 by direct transitions. With only the radiative loss of a perfect absorber with that gap, a film's efficiency would be 1.4%. With so indirect a gap a real film also absorbs with a phonon's help, as silicon does, and could be far more efficient.", "Spin–orbit coupling, which is left out, narrows the band gap by 0.17 eV, but hardly changes the least direct one.", "The remaining notes are on the crystal's structure and ground state.", "Without spin–orbit coupling, a narrow gap in r²SCAN of a compound of Sb, Te, Hg or Tl can be too wide as well as too narrow."]}, "run_times": {"this_property": ["HSE06 single point with band energies (8 atoms, 98 k-points, bands at 6 k-points): 19 s on 16 vCPUs (AMD EPYC).", "r²SCAN single point with independent-particle optics, 2 runs (8 atoms, 128 k-points): 9 s (1 k-point for the optics, 25 empty bands) and 2.6 min (45 empty bands) on 4 vCPUs (AMD EPYC).", "Together these used 16 vCPU-minutes."]}}